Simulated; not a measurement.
{"formula": "PbTcCl6", "space_group": "C2/m", "property": "orbital make-up of the electronic states", "method": {"name": "r²SCAN+rVV10, with Löwdin's projections of the states", "program": "our DFT code", "known_error": "In our tests on 61 crystals, our DFT code and VASP agreed within 0.05 eV on a centre and 1 point on a share nine times in ten, but another choice of orbitals often changes a share by 10 to 60% of itself, and typically moves a centre by 0.1 eV, or by 0.3 for an early metal's d and 0.7 for a metal's p."}, "notes": ["Our DFT code projects the states on free atoms' orbitals, made orthogonal by Löwdin's method, and our own script averages over energy, so counts and shares are approximate.", "A shell's centre is the mean energy of the middle 80% of its filled states, over all its element's atoms, and its marks are the means around their 10% and 90% points. Its count includes its share of the bonds, so a formally empty shell has one too.", "Energies are from the valence-band top, and states are counted down to −12 eV, or −17 for Pb 6s, Pb 6p and Cl 3p. A shell may have gaps between its marks, so its centre is a mean and needn't be a level. Weight in a distant band can pull a mark far out, and the centre too.", "The shares of the highest filled and the lowest empty state are means over any states that are degenerate with them. Those within 0.3 eV can differ, since a flatter band nearby can outweigh that state.", "The rest of the states lies in shells that aren't named, such as most elements' outer s, or in no orbital, as between the atoms. Most metals' empty p shells aren't projected on, so their neighbours' counts and shares take in part of that weight.", "These states are calculated without spin–orbit coupling, which would split Pb 6p.", "The remaining notes are on the crystal's structure and ground state.", "Without a U, the gap in r²SCAN+rVV10 of a compound with moments on an open d shell can be several times too narrow.", "r²SCAN+rVV10 can choose the wrong magnetic order, or give one to a crystal that really has none."], "structure": {"cell": {"a": 7.887, "b": 9.045, "c": 7.314, "beta": 120.19}, "sites": [["Pb", "2a", 0, 0, 0], ["Tc", "2c", 0, 0, 0.5], ["Cl", "4i", 0.2775, 0, 0.4608], ["Cl", "8j", 0.1389, 0.182, 0.7675]], "relaxed_in": "r²SCAN+rVV10", "starting_structure": "a calculated one from the Alexandria database"}, "values": {"filled_shells": {"Pb 6s": {"electrons_per_atom": 2.0, "centre_eV": -6.63, "lower_mark_eV": -7.6, "upper_mark_eV": -1.7}, "Pb 6p": {"electrons_per_atom": 1.2, "centre_eV": null, "lower_mark_eV": null, "upper_mark_eV": -1.3}, "Tc 4d": {"electrons_per_atom": 5.1, "centre_eV": -2.9, "lower_mark_eV": -4.5, "upper_mark_eV": -0.2}, "Cl 3p": {"electrons_per_atom": 5.4, "centre_eV": -2.29, "lower_mark_eV": -4.3, "upper_mark_eV": -0.8}}, "shares_within_0.3_eV_of_the_valence_band_top_percent": {"Cl 3p": 55, "Tc 4d": 40, "Pb 6s": 3, "Pb 6p": 1, "the rest": 1}, "shares_within_0.3_eV_of_the_conduction_band_bottom_percent": {"Tc 4d": 74, "Cl 3p": 19, "Pb 6p": 4, "the rest": 2}, "shares_of_the_highest_filled_state_percent": {"Cl 3p": 61, "Tc 4d": 32, "Pb 6s": 6, "the rest": 1}, "shares_of_the_lowest_empty_state_percent": {"Tc 4d": 74, "Cl 3p": 15, "Pb 6p": 8, "the rest": 3}}, "ground_state": {"method": "r²SCAN+rVV10", "program": "our DFT code", "energy_above_hull_meV_per_atom": 46, "magnetic_order": "antiferromagnetic"}, "notes_on_the_results": {"notes": ["Part of Pb 6p lies far down, among the s bands, which pull its lower mark down to −14.8 eV, and can pull its centre too, which comes out at −4.77 eV, so neither is given as a value."]}, "run_times": {"this_property": ["Our DFT code, r²SCAN+rVV10 single point with density of states (16 atoms, 4×4×4 k-mesh, 448-point k-mesh for the density of states, spin-polarised): 86 s on 16 vCPUs (Intel Xeon)."]}}